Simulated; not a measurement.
{"material": "amorphous Ti₃₈Nb₃₆Ge₂₆ oxide", "family": "optical oxide films and glasses", "design": {"base": "Ti", "second": "Ge", "second_percent": 26, "third": "Nb", "third_percent": 36, "fourth": null, "fourth_percent": 0}, "nominal_atomic_percent": {"Ge": 8.18, "Nb": 11.32, "O": 68.55, "Ti": 11.95}, "method": "One cell of this glass, which learned potentials quenched from the melt and DFT then relaxed. One cell's values scatter about the glass's. Springs kept the hot anions from pairing. So fast a quench leaves more disorder than a real glass has, and the composition may really crystallise or unmix. VASP then calculated the cells in r²SCAN+rVV10 at one k-point, without spin. A cell counts as relaxed if no force is over 0.15 eV/Å. A learned potential proposes how the ions follow a strain or a field, and directions in which it slides are pinned. That can leave one cell's modulus a fifth too high. The moduli are Voigt's averages, an upper bound. Neighbours are counted within 1.32 times the cation's usual distance to its three nearest anions, and their means are over the cations. The mean bond length averages each kind of bond's median. The formation energy is from the elements' crystals and molecules, whose runs had their own cutoff and k-meshes, with no correction. The electrons' responses are plain r²SCAN's. The spectrum is of independent electrons on a finer mesh, with the empty bands raised by HSE06's shift. Tauc's line is fitted where α is 30,000 to 200,000 per cm, and no gap is given where it ends well below the cells' lowest transitions. The index is at 633 nm, from ε∞ in a finite field, with that spectrum's dispersion.", "check_against_measurements": {"summary": "Against measurements on dense films and bulk glasses of oxides and oxynitrides, this method's mean error, and its root-mean-square error in a change, were: density 1% low and 5% (45 cases); Young's modulus 18% low and 21% (29 cases); index 1% high and 3% (34 cases); dielectric constant κ 3% low and 37% (76 cases); Tauc gap 13% low and 23% (31 cases, and 1 with no value). Over amorphous materials of all sorts, they were 1% high and 2% for 50 bond lengths, and 1% high and 13% for 53 coordination numbers. No formation energy or thermal conductivity was compared.", "properties": {"density": {"bar": "met", "least_change_taken_as_resolved": "12%"}, "Young's modulus": {"bar": "missed, with an error in a change of 21% (23% among films), against a bar of 11% and 64% for predicting no change", "least_change_taken_as_resolved": "26%"}, "refractive index": {"bar": "missed, with an error in a change of 4.1% among films, against a bar of 3.5% and 19% for predicting no change", "least_change_taken_as_resolved": "7%"}, "dielectric constant κ": {"bar": "missed, with an error in a change of 37% (45% among films), against a bar of 15% and 90% for predicting no change", "least_change_taken_as_resolved": "57%"}, "Tauc gap": {"bar": "missed, with an error in a change of 23%, against a bar of 9% and 39% for predicting no change", "least_change_taken_as_resolved": "26%"}, "mean bond length": {"bar": "missed, with an error in a change of 2.7% among films, against a bar of 2% and 22% for predicting no change", "least_change_taken_as_resolved": "4%"}, "mean coordination number": {"bar": "missed, with an error in a change of 13% (15% among films), against a bar of 10% and 69% for predicting no change", "least_change_taken_as_resolved": "17%"}}}, "atoms_in_the_cell": {"Ge": 8, "Nb": 12, "O": 70, "Ti": 12}, "density_g_per_cm3": 4.031, "youngs_modulus_gpa": 78.264, "mean_coordination": 5.125, "mean_bond_length_angstrom": 1.889, "formation_energy_ev_per_atom": -2.733, "bulk_modulus_gpa": 49.254, "shear_modulus_gpa": 31.681, "failures": [], "structure_from_the_learned_potential": {"cubic_cell_side_angstrom": 11.2, "positions_angstrom": {"Ge": [[7.595, 5.146, 6.851], [6.94, 2.37, 5.388], [11.118, 8.102, 5.265], [5.82, 4.905, 9.449], [8.086, 9.5, 8.9], [2.334, 2.309, 8.509], [3.997, 1.851, 6.001], [8.148, 9.578, 2.673]], "Nb": [[4.135, 2.379, 0.247], [2.254, 10.233, 9.842], [3.286, 0.292, 3.366], [2.565, 7.894, 3.21], [5.172, 10.285, 10.312], [0.615, 2.432, 11.171], [10.244, 1.934, 8.291], [1.132, 8.144, 0.64], [8.227, 6.196, 2.718], [0.854, 11.026, 6.38], [7.658, 2.448, 10.561], [5.15, 5.982, 4.895]], "O": [[9.112, 5.972, 6.773], [10.466, 3.502, 7.194], [0.602, 10.019, 11.146], [3.418, 2.945, 9.805], [2.766, 7.492, 1.279], [8.415, 9.591, 4.388], [6.779, 2.38, 3.622], [8.612, 6.395, 0.527], [9.721, 5.095, 2.795], [8.396, 2.075, 8.817], [1.295, 9.868, 7.871], [2.248, 3.707, 7.304], [5.472, 2.784, 6.25], [10.696, 9.832, 5.495], [1.631, 8.184, 4.869], [5.257, 0.897, 10.762], [6.959, 5.056, 1.94], [0.706, 3.003, 9.284], [4.552, 0.723, 4.775], [0.51, 5.001, 5.664], [9.364, 10.038, 9.935], [0.879, 8.711, 2.387], [10.558, 1.175, 10.041], [3.938, 9.926, 8.92], [8.386, 0.972, 0.398], [7.212, 6.274, 4.213], [1.574, 6.096, 3.209], [0.064, 1.366, 5.095], [7.918, 3.748, 5.824], [2.621, 2.544, 5.098], [4.335, 7.313, 3.86], [2.264, 2.38, 0.781], [4.345, 5.187, 8.62], [6.951, 10.838, 2.448], [8.702, 3.792, 11.006], [11.134, 7.501, 6.925], [3.622, 5.443, 5.791], [3.375, 10.213, 0.121], [10.099, 5.43, 9.24], [6.181, 6.119, 6.514], [5.902, 3.319, 10.223], [7.627, 8.014, 2.084], [6.634, 2.421, 1.215], [9.277, 1.362, 3.165], [0.406, 3.404, 3.731], [11.171, 4.059, 0.511], [1.963, 0.863, 9.707], [1.262, 5.94, 8.289], [11.186, 6.767, 0.336], [4.138, 1.227, 1.998], [7.675, 0.832, 5.78], [5.969, 6.152, 10.659], [2.236, 10.914, 5.311], [9.491, 9.989, 1.62], [10.958, 1.263, 1.244], [6.012, 8.943, 0.111], [9.997, 0.416, 7.211], [4.469, 3.921, 1.252], [3.395, 9.671, 3.047], [7.288, 4.726, 8.524], [6.682, 10.495, 9.136], [3.569, 1.327, 7.594], [10.277, 7.05, 4.182], [1.01, 1.567, 7.307], [1.818, 8.225, 9.865], [5.179, 4.425, 3.936], [1.52, 0.745, 3.009], [8.321, 9.454, 7.175], [7.763, 7.877, 9.488], [3.035, 7.414, 7.375]], "Ti": [[5.878, 3.716, 2.389], [7.716, 1.25, 2.276], [2.985, 5.466, 7.51], [10.006, 5.377, 10.999], [11.133, 1.686, 3.252], [8.79, 10.596, 5.887], [1.513, 7.816, 8.047], [10.09, 10.924, 0.162], [7.124, 7.435, 11.106], [10.708, 5.444, 7.462], [0.97, 3.064, 5.731], [0.124, 5.357, 3.84]]}}, "structure_relaxed_by_dft": {"cubic_cell_side_angstrom": 11.178, "positions_angstrom": {"Ge": [[7.589, 5.138, 6.828], [6.936, 2.356, 5.387], [11.086, 8.076, 5.215], [5.81, 4.894, 9.428], [8.065, 9.458, 8.89], [2.307, 2.329, 8.493], [4.016, 1.84, 6.022], [8.108, 9.549, 2.665]], "Nb": [[4.108, 2.379, 0.264], [2.244, 10.236, 9.802], [3.29, 0.326, 3.402], [2.588, 7.897, 3.193], [5.16, 10.272, 10.316], [0.627, 2.418, 11.13], [10.209, 1.936, 8.256], [1.066, 8.186, 0.669], [8.257, 6.161, 2.72], [0.83, 11.006, 6.352], [7.63, 2.422, 10.524], [5.179, 5.99, 4.874]], "O": [[9.105, 5.973, 6.747], [10.434, 3.503, 7.157], [0.596, 10.049, 11.148], [3.372, 2.969, 9.808], [2.733, 7.543, 1.268], [8.373, 9.549, 4.383], [6.756, 2.338, 3.624], [8.57, 6.331, 0.565], [9.74, 5.032, 2.742], [8.374, 2.066, 8.762], [1.3, 9.872, 7.851], [2.235, 3.706, 7.263], [5.481, 2.791, 6.269], [10.667, 9.812, 5.455], [1.631, 8.173, 4.848], [5.266, 0.907, 10.778], [6.973, 4.991, 2.004], [0.657, 3.016, 9.24], [4.577, 0.685, 4.817], [0.518, 4.981, 5.633], [9.364, 10.015, 9.891], [0.826, 8.708, 2.417], [10.524, 1.185, 10.017], [3.923, 9.932, 8.903], [8.356, 0.934, 0.382], [7.208, 6.252, 4.209], [1.588, 6.093, 3.189], [0.067, 1.389, 5.088], [7.922, 3.747, 5.786], [2.648, 2.502, 5.064], [4.334, 7.315, 3.846], [2.253, 2.283, 0.809], [4.335, 5.182, 8.59], [6.906, 10.808, 2.433], [8.715, 3.748, 10.954], [11.117, 7.484, 6.886], [3.618, 5.472, 5.766], [3.357, 10.227, 0.12], [10.095, 5.427, 9.226], [6.169, 6.125, 6.515], [5.884, 3.299, 10.191], [7.616, 7.975, 2.071], [6.681, 2.445, 1.212], [9.253, 1.314, 3.181], [0.459, 3.381, 3.699], [0.04, 4.076, 0.488], [1.917, 0.89, 9.691], [1.265, 5.932, 8.257], [11.111, 6.796, 0.34], [4.174, 1.291, 2.065], [7.663, 0.816, 5.794], [5.945, 6.116, 10.671], [2.224, 10.908, 5.284], [9.46, 9.957, 1.611], [10.895, 1.301, 1.228], [5.997, 8.922, 0.118], [9.986, 0.388, 7.182], [4.467, 3.924, 1.239], [3.378, 9.692, 3.032], [7.287, 4.717, 8.509], [6.661, 10.462, 9.124], [3.566, 1.341, 7.619], [10.241, 7.007, 4.138], [1.009, 1.57, 7.279], [1.767, 8.252, 9.852], [5.181, 4.406, 3.96], [1.512, 0.742, 2.989], [8.311, 9.387, 7.161], [7.771, 7.84, 9.516], [3.038, 7.436, 7.388]], "Ti": [[5.856, 3.674, 2.413], [7.705, 1.233, 2.269], [2.988, 5.48, 7.466], [9.996, 5.351, 10.991], [11.118, 1.674, 3.229], [8.762, 10.548, 5.883], [1.493, 7.804, 8.041], [10.046, 10.919, 0.159], [7.102, 7.402, 11.123], [10.691, 5.422, 7.44], [0.994, 3.052, 5.709], [0.146, 5.319, 3.799]]}}, "run_times": ["melt and quench on the learned potential PET-MAD-S 1.6 (with VASP's single points, to correct its pressure), 6 runs (98 to 102 atoms): 4,888 to 8,259 s each on 4 vCPUs (AMD EPYC, Intel Xeon).", "r²SCAN+rVV10 relaxation in VASP, 6 runs (98 to 102 atoms): 801 to 4,302 s each on 16 vCPUs (AMD EPYC, Intel Xeon).", "r²SCAN response to a field in VASP, 4 runs (98 to 102 atoms): 2,058 to 2,855 s each on 16 vCPUs (AMD EPYC, Intel Xeon).", "r²SCAN+rVV10 force constants in VASP, 4 runs (98 to 102 atoms): 1,522 to 2,235 s each on 16 vCPUs (AMD EPYC, Intel Xeon).", "r²SCAN+rVV10 elastic constants in VASP, 6 runs (98 to 102 atoms): 1,863 to 3,617 s each on 16 vCPUs (AMD EPYC, Intel Xeon).", "HSE06 levels in VASP, 4 runs (98 to 102 atoms): 302 to 402 s each on 16 vCPUs (AMD EPYC, Intel Xeon).", "r²SCAN optical spectrum in VASP, 4 runs (98 to 102 atoms): 947 to 1,424 s each on 16 vCPUs (AMD EPYC, Intel Xeon)."]}